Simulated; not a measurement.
{"step": "Ru(C6H6)(chd)* + O* → Ru(cyclo[CCHCHCHCHCH])(chd)* + OH*", "covered_by": "O*, 8 in the cell, or 5.0 a nm²", "abbreviations": {"chd": "1,3-cyclohexadiene, C6H8", "C6H6": "benzene, C6H6"}, "face": "Ru(0001)", "about": "Part of a network of reactions for the thermal atomic layer deposition of Ru on itself. The slab was cut from the crystal at rev-vdW-DF2's lattice (a = 2.711, c = 4.276 Å), and is 6.4 Å thick, with its lowest 50% of atoms held. In rev-vdW-DF2's tests of this slab with Cl, CO and an adatom, a finer k-mesh than the energies' moved an energy of adsorption by up to 0.01 eV (0.5%), a wider cell (where the site was the same) by 0.01 eV (0.6%), and more held layers by 0.07 eV (3.3%), where the percentages are of those energies' mean size.", "method": "Plane-wave PAW DFT in our DFT code. rev-vdW-DF2 made the structures and vibrations, from starts that learned potentials proposed, and r²SCAN+rVV10, optB88-vdW and RPBE are single points on those structures. optB88-vdW is close kin to rev-vdW-DF2, so their agreement shows little. RPBE has no dispersion, so it binds large fragments too weakly, to the slab and to each other. A star marks what is adsorbed. Energies are electronic, with no zero-point energy unless they say so. PET-MAD ran with D3 dispersion. The slab is Ru100, with its lowest 50 atoms held, in a cell of 1.59 nm² by 27.5 Å, with a dipole correction. Its k-mesh is 2×2 shifted for structures and 3×3 shifted for energies, which are extrapolated from a Gaussian smearing of 0.2 eV. Each energy had a search for lower electronic states. rev-vdW-DF2's also tested for a magnet, and the other methods have spin only where it found one. In a bond or a structure the slab's atoms are marked (s) and the layer's (l), and z is from the slab's highest atom under the layer alone. Atoms count as bonded within 1.22 times the sum of their covalent radii plus 0.1 Å, and hollows of different stacking aren't told apart. Wavenumbers are with the slab held still, so by the reduced mass the stretch of a bond to one of its atoms is too low, by up to about half where that atom is much the lighter. The layer is held still too, so the stretch of a heavy atom's bond to one of its light atoms can be several times too low. The layer's copies are spectators, and whatever the equation names is added to them. Every structure has that same count, which stay whole on the slab but are arranged anew, and its energy is taken against the layer alone, as its own search arranged it, which needn't be the lowest way. What is added can squeeze the spectators into the rest of a small cell, which can cost more than on a wide face at this coverage. Only a metal atom that is added, bare or in a complex, may bond to spectators, and not if one of its ligands is their like. Any other bond to one counts as another species, and so as another step. Whether such a layer would form, or last at a process's temperature, isn't tested here. Each reactant and product is at its lowest found, in a cell of its own with the whole layer. But Ru(C6H6)(chd)* was sought by landing the free molecule, so a lower form may lie behind a barrier. A path may pass through such a form, and the values still count from the given one.", "the_layer_alone_in_rev-vdW-DF2": {"copies_by_their_bonds": {"O to 3 Ru": 8}}, "search": "The learned potential PET-MAD began 18 scans and 40 guesses with the bonds half made, tried tops in 64 further arrangements of the spectators, and refined the lowest. DFT tried 3 of its lowest paths, and a lower one may exist. Moves between sites, of the spectators too, are taken to be faster than the step.", "known_errors": ["Against 15 barriers of small molecules on Ru, Rh, Ir and NiAl, derived from measurements (three are those of functionals that match molecular beams, one of them RPBE), the mean absolute error was 0.41 eV (46% of the mean size) in rev-vdW-DF2, 0.50 (55%) in r²SCAN+rVV10, 0.35 (39%) in optB88-vdW and 0.16 (18%) in RPBE. On average rev-vdW-DF2 put the 7 from the gas 0.56 eV (77%) too low, the 5 splittings on the surface 0.29 eV (31%) too low and the 3 recombinations 0.28 eV (22%) too high. In rev-vdW-DF2, 29 differences between them of over 0.2 eV (0.87 on average) were 58% off, and 86% had the right sign. So rev-vdW-DF2 missed our pass mark (0.2 eV and 25%, with differences under 50% off and 85% right in sign). RPBE met it. Trends between faces are barely tested. No measured case had a halogen, a precursor or a large ligand, or was on Mo or a silicide.", "In all 26 whole reactions that were checked against tabulated enthalpies (of metal halides, carbonyls and RuO₄), all four methods put the way from the gaseous precursor to the film too far uphill, by a mean 1.6 to 1.9 eV a molecule (47% to 57% of the mean size). Their spread doesn't show this error, and how it's shared among the steps is unknown.", "That check is of clean faces. Among spectators only two values were checked, water's binding among O on Ru and CO's barrier to burning among O on Rh (with 0.44 of a layer, against the measured 0.5), and the mean absolute error was 0.18 eV (20% of the mean size) in rev-vdW-DF2, 0.33 (37%) in r²SCAN+rVV10, 0.18 (21%) in optB88-vdW and 0.27 (30%) in RPBE. These are too few for a pass.", "A lower arrangement may exist. A fragment that is no step's reactant has seldom had such a start.", "Of 161 random states and tops on covered faces, a search twice as long from another seed found one lower by over 0.1 eV for 29 (18%), by 1.12 eV at most, and only a higher one for 25. It found one for 1 of the 2 that had none.", "In 14 random cases with no spin in the narrower cells, VASP's r²SCAN+rVV10 gave the saddles' heights over their two ends within 0.008 eV of this program's on average (1.0% of their mean size), and 0.04 eV at worst."], "outcome": "The top is a saddle that was converged on DFT's forces, with a negative curvature along its mode. DFT relaxations from its two sides gave the structures before and after it. Those could stop at 0.05 eV/Å, so either may be a shelf and no true minimum.", "top_above_the_reactants_eV": {"covered": {"rev-vdW-DF2": 1.72, "r²SCAN+rVV10": 1.88, "optB88-vdW": 1.71, "RPBE": 1.42, "range": "0.46 eV, 27% of their mean size (0.17 eV without RPBE)"}, "clean": {"rev-vdW-DF2": 1.47, "r²SCAN+rVV10": 1.58, "optB88-vdW": 1.52, "RPBE": 1.51}}, "rise_of_the_top_from_the_clean_face_eV": {"rev-vdW-DF2": 0.92, "r²SCAN+rVV10": 1.03, "optB88-vdW": 0.83, "RPBE": 0.76, "range": "0.27 eV, 31% of their mean size (0.20 eV without RPBE)", "signs": "agree"}, "rates": {"about": "By transition-state theory, at kT/h over the highest in free energy of the top and the two sides, with no tunnelling, diffusion or count of equivalent paths. Where two fragments meet, a constant is per site, and is to be multiplied by both coverages. The adsorbate's atoms vibrate harmonically on a rigid slab, with imaginary modes and those under 50 cm⁻¹ raised to that, which understates the entropy of what is loosely bound. They leave out the layer's own vibrations and the entropy of its arrangements. The products apart have no energy here, so no rise to them is counted.", "°C": [200, 300, 400], "forward": {"rev-vdW-DF2_zero_point_change_to_the_top_eV": -0.16, "rev-vdW-DF2_prefactor_over_the_top_at_300_°C_per_s": "8.8e+12", "log10_rate_constant_per_s": {"rev-vdW-DF2": [-3.7, -0.8, 1.3], "r²SCAN+rVV10": [-5.4, -2.2, 0.1], "optB88-vdW": [-3.7, -0.7, 1.3], "RPBE": [-0.6, 1.8, 3.5], "range": [4.8, 4.0, 3.4], "range_without_RPBE": [1.7, 1.5, 1.2]}}}, "in_rev-vdW-DF2": {"apart": {"Ru(C6H6)(chd)*": "C to 1 Ru (×4)", "O*": "O to 3 Ru"}, "along_the_path": {"before": {"eV_against_the_top_on_the_structures_mesh": -0.88, "parting_C24–H25_Å": 1.09, "forming_H25–O28_Å": 2.42, "bonded": "O to 3 Ru"}, "top": {"eV_against_the_top_on_the_structures_mesh": 0.0, "parting_C24–H25_Å": 1.42, "forming_H25–O28_Å": 1.3, "bonded": "C to 1 Ru (×2); C to 3 Ru; H to 1 Ru; O to 3 Ru"}, "after": {"eV_against_the_top_on_the_structures_mesh": -1.09, "parting_C24–H25_Å": 2.58, "forming_H25–O28_Å": 0.99, "bonded": "C to 1 Ru (×2); C to 3 Ru; O to 2 Ru"}}, "at_the_top": {"bonds_to_the_slab_Å": {"C22–Ru(s)": [2.43], "C24–Ru(s)": [2.23, 2.46, 2.49], "H25–Ru(s)": [1.96], "C26–Ru(s)": [2.38], "O28–Ru(s)": [2.09, 2.11, 2.16]}, "own_bonds_Å": {"Ru1–C2": 2.15, "Ru1–C4": 2.13, "C2–C4": 1.43, "Ru1–C6": 2.15, "C4–C6": 1.44, "C6–C8": 1.52, "C8–C11": 1.54, "Ru1–C14": 2.19, "C2–C14": 1.43, "C11–C14": 1.52, "Ru1–C16": 2.24, "Ru1–C18": 2.27, "C16–C18": 1.42, "Ru1–C20": 2.23, "C18–C20": 1.42, "Ru1–C22": 2.21, "C20–C22": 1.43, "Ru1–C24": 2.27, "C22–C24": 1.48, "Ru1–C26": 2.19, "C16–C26": 1.43, "C24–C26": 1.49}, "bader_charge_e": -0.59, "bader_charges_e": {"Ru1": 0.67, "C2": -0.1, "C4": -0.11, "C6": -0.1, "C8": 0.06, "C11": 0.06, "C14": -0.11, "C16": -0.08, "C18": -0.05, "C20": -0.06, "C22": -0.18, "C24": -0.41, "C26": -0.19, "O28": -0.9}, "work_function_eV": {"the_layer_alone": 5.69, "with_it": 4.51}, "wavenumbers_cm-1": "1482i 29 37 45 60 71 105 117 136 165 180 235 274 299 351 360 368 380 400 429 438 441 486 517 551 559 586 607 623 764 785 808 817 832 844 854 862 869 886 897 919 928 952 981 986 997 999 1007 1054 1094 1101 1113 1127 1129 1165 1181 1211 1220 1244 1290 1301 1315 1358 1364 1387 1406 1416 1438 1442 1451 1454 2899 2912 2958 2978 3026 3027 3040 3068 3068 3084 3085 3099 3110", "to_the_nearest_spectators_Å": ["H23–O(l) 2.30", "H27–O(l) 2.36", "H23–O(l) 3.05"], "structure_Å": "Ru1 0.00 0.00 4.02; C2 1.48 1.30 4.88; H3 1.93 2.08 4.26; C4 0.22 1.49 5.53; H5 -0.32 2.44 5.47; C6 -0.31 0.30 6.13; H7 -1.35 0.34 6.46; C8 0.58 -0.62 6.94; H9 0.07 -1.58 7.09; H10 0.73 -0.19 7.95; C11 1.93 -0.83 6.23; H12 2.09 -1.90 6.00; H13 2.78 -0.53 6.88; C14 1.99 -0.04 4.94; H15 2.83 -0.27 4.28; C16 -2.05 -0.02 3.10; H17 -2.94 0.49 3.46; C18 -1.76 -1.34 3.53; H19 -2.44 -1.84 4.21; C20 -0.55 -1.99 3.16; H21 -0.32 -2.99 3.53; C22 0.37 -1.32 2.29; H23 1.38 -1.74 2.21; C24 0.11 0.03 1.75; H25 1.00 1.13 1.88; C26 -1.13 0.69 2.26; H27 -1.24 1.77 2.17; O28 1.34 2.31 1.46; Ru(s) 0.00 -1.61 -0.09; Ru(s) 1.28 0.74 -0.01; Ru(s) -1.44 0.67 -0.10; Ru(s) 0.05 3.04 -0.04; Ru(s) 2.64 3.02 -0.03; O(l) 2.67 -3.30 1.13; O(l) -1.31 3.89 1.14; O(l) 4.12 -0.82 1.22"}}, "notes": ["Some of the clean face's values are from a cell of another width."], "run_times": ["a search for a fragment's layers with the learned potential PET-MAD (137 atoms): 3,325 s on 16 vCPUs (AMD EPYC).", "anneals by molecular dynamics, and relaxations with a learned potential, and not DFT (108 atoms): 91 s on one shared H100.", "relaxations with a learned potential, and not DFT (108 atoms): 1 s on one shared H100.", "rev-vdW-DF2 relaxation of a slab in our DFT code, 4 runs (108 atoms): 76 to 169 s each on 16 vCPUs (AMD EPYC).", "rev-vdW-DF2 single point on a slab in our DFT code, with a search for lower electronic states, 4 runs (108 to 136 atoms): 48 to 1,290 s each on 16 vCPUs (AMD EPYC).", "a search for a fragment's poses with the learned potential PET-MAD (127 atoms): 364 s on 16 vCPUs (AMD EPYC).", "a search for a step's saddles with the learned potential PET-MAD, 2 runs (128 to 136 atoms): 1,735 to 2,592 s each on 16 vCPUs (AMD EPYC).", "a search for a fragment's poses among spectators with the learned potential PET-MAD (135 atoms): 300 s on 16 vCPUs (AMD EPYC).", "rev-vdW-DF2 search for a saddle and its ends in our DFT code, with the learned potential PET-MAD choosing the steps (136 atoms): 6,279 s on 16 vCPUs (AMD EPYC).", "r²SCAN+rVV10 single point on a slab in our DFT code, with a search for lower electronic states, 2 runs (108 to 136 atoms): 284 to 827 s each on 16 vCPUs (AMD EPYC, Intel Xeon).", "optB88-vdW single point on a slab in our DFT code, with a search for lower electronic states, 2 runs (108 to 136 atoms): 93 to 187 s each on 16 vCPUs (AMD EPYC).", "RPBE single point on a slab in our DFT code, with a search for lower electronic states, 2 runs (108 to 136 atoms): 75 to 240 s each on 16 vCPUs (AMD EPYC, Intel Xeon).", "rev-vdW-DF2 force constants of an adsorbate by finite differences in our DFT code, 5 runs (136 atoms): 1,245 to 3,801 s each on 16 vCPUs (AMD EPYC, Intel Xeon)."]}